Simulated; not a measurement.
{"formula": "TlCaFeBr5", "space_group": "C2/c", "property": "altermagnetism and spin splitting", "method": {"name": "r²SCAN+U+rVV10 (U = 2.5 eV on Fe)", "program": "dft", "known_error": "Its classing of a given order agreed with a second analysis for all 137 antiferromagnets in our tests, so it is as sure as the calculated order and structure."}, "notes": ["These values belong to the calculated collinear order, which may well not be the real one, and another order would have others.", "The values leave out spin–orbit coupling.", "The remaining notes are on the crystal's structure and ground state.", "In our tests on five chlorides and bromides, the gap in r²SCAN with a U was up to 1.5 eV too narrow.", "r²SCAN+U+rVV10 can choose the wrong magnetic order, or give one to a crystal that really has none."], "caution": "The crystal's structure or ground state is in some doubt; see the notes after the results.", "values": {"is_altermagnet": false, "largest_spin_moment_within_a_sphere_μB": 3.56}, "structure": {"cell": {"a": 9.196, "b": 12.378, "c": 10.071, "beta": 112.12}, "sites": [["Tl", "4e", 0, 0.3505, 0.25], ["Ca", "4a", 0, 0, 0], ["Fe", "4e", 0, 0.6798, 0.25], ["Br", "4e", 0, 0.0933, 0.25], ["Br", "8f", 0.1259, 0.2101, 0.6198], ["Br", "8f", 0.178, 0.4304, 0.9513]], "relaxed_in": "r²SCAN+U+rVV10 (U = 2.5 eV on Fe)", "starting_structure": "a calculated one from the Alexandria database"}, "ground_state": {"method": "r²SCAN+U+rVV10", "program": "dft", "energy_above_hull_meV_per_atom": 63, "magnetic_order": "antiferromagnetic", "kind_of_order_is_decided_in_this_method": false}, "notes_on_the_results": {"notes": ["In the calculated order, spins are parallel out to 5.66 Å, and opposed in half of the Fe–Fe pairs at 6.72 Å and in half at 7.71 Å. The real crystal's pattern can be another.", "It isn't an altermagnet, since a translation takes one spin's atoms to the other's, which makes the two spins' bands the same at every k-point. None of the orders that were searched is one.", "The remaining notes are on the crystal's structure and ground state.", "The magnetic order is undecided, since the lowest states are too close to rank with confidence.", "The gap depends on the order: in r²SCAN+U+rVV10 and on the same k-points, another state, with a net moment of 4.0 μB per formula unit, has a gap that is 0.07 eV narrower."]}}